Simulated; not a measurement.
{"formula": "BaCa2O3", "space_group": "P-3m1", "property": "electronic permittivity and Born charges", "method": {"name": "HSE06 perturbation theory, with the ions held, on the structure from r²SCAN", "program": "dft", "known_error": "In our tests of HSE06 on 19 crystals without moments, the electronic permittivity was typically 2% from the measured one, and at worst 35% too low."}, "notes": ["The indices and the reflectance, at normal incidence, hold well below the gap and above the vibrations, and the polarisability is by Clausius and Mossotti's relation.", "Tensors have x along a and y in the plane of a and b, and a Born tensor is that of the atom at its site's listed position, with a row for each direction of the field. An element's sites are numbered in the structure's order.", "The structure's stability wasn't tested in HSE06.", "The remaining notes are on the crystal's structure and ground state.", "The gap in r²SCAN is typically 20 to 30% too narrow, by our tests."], "caution": "Some of these results are doubtful; see the notes after them.", "values": {"electronic_permittivity": 3.56, "refractive_index": 1.89, "principal_refractive_indices": [1.887, 1.887, 1.887], "birefringence": 0.0, "reflectance_below_the_gap": 0.094, "electronic_polarisability_Å3_per_formula_unit": 10.6, "electronic_permittivity_tensor": [[3.56, 0, 0], [0, 3.56, 0], [0, 0, 3.56]], "born_charges_e": [{"site": "Ba", "mean": 2.68, "tensor": [[2.65, 0, 0], [0, 2.65, 0], [0, 0, 2.74]]}, {"site": "Ca", "mean": 2.35, "tensor": [[2.32, 0, 0], [0, 2.32, 0], [0, 0, 2.4]]}, {"site": "O1", "mean": -2.36, "tensor": [[-2.33, 0, 0], [0, -2.33, 0], [0, 0, -2.42]]}, {"site": "O2", "mean": -2.51, "tensor": [[-2.48, 0, 0], [0, -2.48, 0], [0, 0, -2.56]]}]}, "structure": {"cell": {"a": 3.546, "c": 8.839}, "sites": [["Ba", "1a", 0, 0, 0], ["Ca", "2d", "1/3", "2/3", 0.3474], ["O", "1b", 0, 0, 0.5], ["O", "2d", "1/3", "2/3", 0.8047]], "relaxed_in": "r²SCAN", "starting_structure": "a calculated one from the Open Quantum Materials Database"}, "ground_state": {"method": "r²SCAN", "program": "dft", "energy_above_hull_meV_per_atom": 88, "magnetic_order": "none"}, "notes_on_the_results": {"notes": ["Those differ slightly, which adds to the error of any difference between the runs, and can by itself fail a check.", "The field's first k-mesh was too coarse, so HSE06's response is from a finer one."]}, "run_times": {"this_property": ["HSE06 single point (6 atoms, 36 k-points): 5 s on 16 vCPUs (AMD EPYC).", "HSE06 DFPT permittivity and Born charges with their ground state (6 atoms, 36 k-points): 44 s on 16 vCPUs (Intel Xeon).", "HSE06 DFPT permittivity and Born charges with their ground state (6 atoms, 144 k-points, further k-points of its own for the field's response): 38 s on 16 vCPUs (AMD EPYC).", "Together these used 23 vCPU-minutes."]}}